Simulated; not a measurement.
{"formula": "Dy3NTe3", "space_group": "P2_1/c", "property": "band gap", "method": {"name": "HSE06, without phonons or spin–orbit coupling, but for the values that name the coupling", "program": "our DFT code", "known_error": "In our tests on six semiconductors with 4f electrons in the core, HSE06's gap was narrower than the measured one, mostly an edge of absorption, by 0.35 eV on average and by up to 0.6."}, "notes": ["Real 4f levels can lie within the gap, and absorb light below it.", "Coordinates of k are in the reciprocal axes of the conventional cell.", "The remaining notes are on the crystal's structure and ground state.", "Dy is calculated as trivalent, with its 4f electrons held in the core, so their moment and levels are left out. Its PAW file is pslibrary's, regenerated with an added f projector that was set by agreement with VASP.", "The ground state's values with spin–orbit coupling are our DFT code's without it, plus the changes that VASP finds in r²SCAN, since our DFT code can't add it with our PAW files that hold 4f electrons in the core."], "caution": "The crystal's structure or ground state is in some doubt; see the notes after the results.", "structure": {"cell": {"a": 8.056, "b": 11.887, "c": 8.602, "beta": 109.09}, "sites": [["Dy", "4e", 0.1021, 0.0229, 0.3612], ["Dy", "4e", 0.2676, 0.7094, 0.1555], ["Dy", "4e", 0.3403, 0.0885, 0.7952], ["N", "4e", 0.1736, 0.5347, 0.1237], ["Te", "4e", 0.0079, 0.234, 0.6873], ["Te", "4e", 0.2745, 0.5196, 0.5841], ["Te", "4e", 0.4537, 0.1901, 0.5162]], "relaxed_in": "r²SCAN+rVV10", "starting_structure": "a calculated one from the Materials Project"}, "values": {"band_gap_eV": 1.72, "gap_type": "indirect, but nearly direct", "valence_top_at": "Γ", "conduction_bottom_at": "zone-boundary point k = (0.5, 0, 0)", "least_direct_gap_eV": 1.75, "least_direct_gap_at": "Γ", "band_gap_with_spin_orbit_eV": 1.54, "least_direct_gap_with_spin_orbit_eV": 1.57}, "ground_state": {"method": "r²SCAN+rVV10", "program": "our DFT code", "energy_above_hull_meV_per_atom": 0, "band_gap_eV": 1.39, "band_gap_with_spin_orbit_eV": 1.22, "magnetic_order_without_4f_moments": "none"}, "notes_on_the_results": {"notes": ["The gap with spin–orbit coupling is HSE06's, less the 0.18 eV that the coupling takes from the gap in VASP's r²SCAN on this structure. That is only an estimate, and may be too wide, since VASP's band edges weren't searched for. The least direct gap with it is estimated in the same way. The coupling can't be added in our DFT code, since our PAW files with 4f electrons in the core are only scalar-relativistic.", "The remaining notes are on the crystal's structure and ground state.", "Learned potentials relaxed some other structures of this formula and put them higher, and DFT didn't calculate them, so one may still be lower.", "The ground state's band edges weren't searched for again with spin–orbit coupling, so its gap with that may be too wide."]}, "run_times": {"this_property": ["Our DFT code, HSE06 single point with band energies (28 atoms, 12 k-points, bands at 4 k-points): 6.6 min on 32 vCPUs (AMD EPYC)."]}}